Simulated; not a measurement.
{"formula": "AgSnAsS4", "space_group": "Imma", "property": "band gap", "method": {"name": "HSE06, without phonons or spin–orbit coupling, but for the values that name the coupling", "program": "dft", "known_error": "In our tests on 80 compounds of Cu or Ag, HSE06 missed the measured gap by 0.35 eV on average, and was usually too narrow."}, "notes": ["HSE06's band edges were sought on its k-mesh, at points where the ground state's bands lie at or near their edges, and where its own levels pointed to a narrower gap. So a place that symmetry doesn't fix is usually taken from those bands, and is only rough.", "The change that spin–orbit coupling makes to the gap is from HSE06 made self-consistent with it.", "Coordinates of k are in the reciprocal axes of the conventional cell."], "values": {"band_gap_eV": 0.96, "gap_type": "indirect", "valence_top_at": "near k = (0.37, 0.53, 0.03)", "conduction_bottom_at": "Γ", "least_direct_gap_eV": 1.42, "least_direct_gap_at": "Γ", "band_gap_with_spin_orbit_eV": 0.97, "least_direct_gap_with_spin_orbit_eV": 1.42}, "structure": {"cell": {"a": 7.584, "b": 7.677, "c": 10.659}, "sites": [["Ag", "4e", 0, 0.25, 0.6339], ["Sn", "4a", 0, 0, 0], ["As", "4c", 0.25, 0.25, 0.25], ["S", "8h", 0, 0.0196, 0.2384], ["S", "8i", 0.2315, 0.25, 0.0051]], "relaxed_in": "r²SCAN", "starting_structure": "a calculated one from the Alexandria database"}, "ground_state": {"method": "r²SCAN", "program": "dft", "energy_above_hull_meV_per_atom": 53, "band_gap_eV": 0.58, "band_gap_with_spin_orbit_eV": 0.59, "magnetic_order": "none"}, "run_times": {"this_property": ["HSE06 single point with band energies, 2 runs (14 atoms): 19 s (16 k-points, bands at 1 k-point) and 33 s (48 k-points, bands at 5 k-points) on 16 vCPUs (AMD EPYC).", "HSE06 single point (14 atoms, 48 k-points): 52 s on 16 vCPUs (AMD EPYC).", "HSE06+SOC single point with band energies (14 atoms, 16 k-points, bands at 1 k-point): 2.1 min on 16 vCPUs (AMD EPYC).", "Together these used 61 vCPU-minutes."]}}